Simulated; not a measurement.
{"layers_of": "NH3", "formula": "H3N", "series": "Only the coverage changes.", "face": "Ru(10-11)", "about": "Part of a network of reactions for the thermal atomic layer deposition of Ru on itself. The slab was cut from the crystal at rev-vdW-DF2's lattice (a = 2.711, c = 4.276 Å), and is 6.5 Å thick, with its lowest 50% of atoms held. In rev-vdW-DF2 its surface energy is 10% above that of the lowest face that was tried, (0001). In rev-vdW-DF2's tests of this slab with Cl, CO and an adatom, a finer k-mesh than the energies' moved an energy of adsorption by up to 0.02 eV (1.0%), a wider cell (where the site was the same) by 0.008 eV (0.4%), and more held layers by 0.09 eV (4.8%), where the percentages are of those energies' mean size.", "method": "Plane-wave PAW DFT in our DFT code. rev-vdW-DF2 made the structures and vibrations, from starts that learned potentials proposed, and r²SCAN+rVV10, optB88-vdW and RPBE are single points on those structures. optB88-vdW is close kin to rev-vdW-DF2, so their agreement shows little. RPBE has no dispersion, so it binds large fragments too weakly, to the slab and to each other. A star marks what is adsorbed. Energies are electronic, with no zero-point energy unless they say so. PET-MAD ran with D3 dispersion. The slab is Ru56, with its lowest 28 atoms held, in a cell of 0.93 nm² by 22.5 Å, with a dipole correction. Its k-mesh is 2×2 shifted for structures and 3×3 for energies, which are extrapolated from a Gaussian smearing of 0.2 eV. Each energy had a search for lower electronic states. rev-vdW-DF2's also tested for a magnet, and the other methods have spin only where it found one. Each layer is the lowest that was found with every copy whole and touching the slab, and with no atom of the slab over about 1.8 Å from its site. It has to repeat with the cell, so an order that doesn't fit is missed. Copies may not come within bonding distance, of about 1.25 single bonds, except by metal, Si or B atoms, or as bare P. Nothing here tests a layer against breaking up, or against a compound of the film.", "known_errors": ["Against 9 binding energies of H, O and small molecules on Ru, Rh and Ir, derived from measurements, the mean absolute error was 0.33 eV (29% of the mean size) in rev-vdW-DF2, 0.49 (43%) in r²SCAN+rVV10, 0.33 (29%) in optB88-vdW and 0.29 (25%) in RPBE. In rev-vdW-DF2, all of them were too strong. RPBE's error is mostly that of NH₃ and two alkanes, which it binds too weakly or not at all. In rev-vdW-DF2, 7 differences between them of over 0.2 eV (0.61 on average) were 25% off, and 100% had the right sign. So rev-vdW-DF2 missed our pass mark (0.2 eV and 25%, with differences under 50% off and 85% right in sign). Trends between faces are barely tested. No measured case had a halogen, a precursor or a large ligand, or was on Mo or a compound.", "Against the 7 densest layers seen in vacuum on Ru and Rh, the mean absolute error was 0.10 of a layer (17% of the mean size) in rev-vdW-DF2, 0.14 (23%) in r²SCAN+rVV10, 0.10 (17%) in optB88-vdW and 0.08 (14%) in RPBE. Ours end where one more molecule binds by under 30 kT, partly at assumed temperatures, and Cl's and Br's were 56% and 31% too dense in rev-vdW-DF2, though slow sticking may limit the measured ones. Against 2 measured falls of binding with coverage on Ru, the mean absolute error was 0.18 eV (41% of the mean size) in rev-vdW-DF2, 0.15 (34%) in r²SCAN+rVV10, 0.18 (40%) in optB88-vdW and 0.07 (16%) in RPBE. So rev-vdW-DF2 met our pass mark (20% in the layers, and 0.2 eV and 50% in the falls). No measured case was of a large ligand, or on Mo or a compound.", "For 42 random fragments and faces, a search twice as long from another seed differed by 0.010 eV a copy on average over 216 counts (4% of their mean change with coverage), and 0.24 at worst, where no atom of the slab had moved by over 0.8 Å. Where one had, it was 0.037 eV a copy on average over 69 counts (11% of their mean change with coverage), and 0.23 at worst.", "In 54 random cases with no spin in the narrower cells, VASP's r²SCAN+rVV10 gave the changes in a copy's mean energy with coverage within 0.011 eV of this program's on average (2.4% of their mean size), and 0.05 eV at worst."], "search": "At each count the learned potential PET-MAD began 64 to 96 relaxations, of ordered and random arrangements and of changes to the lowest. Another learned potential also ranked the lowest, with short anneals. DFT relaxed up to 4 of each count, and a lower one may exist.", "reaction": "NH3(g) → NH3*", "how_to_read": "A further copy's energy is the mean for those added since the row before. Structures have z from the clean slab's highest atom, and leave out H. Distances between copies leave out H. Only the last listed copy vibrates, with everything else still, and it needn't be a typical one.", "clean_face_in_rev-vdW-DF2": {"sides_Å": [[9.76, 0.0], [-4.88, 9.49]], "repeats_of_its_smallest_cell": 7, "work_function_eV": 5.2, "highest_atoms_Å": "Ru 1.23 8.14 -2.28; Ru 1.23 5.43 -2.28; Ru 6.10 6.79 -2.28; Ru 1.23 2.72 -2.28; Ru 6.10 4.07 -2.28; Ru 1.23 0.01 -2.28; Ru 6.10 1.36 -2.28; Ru 3.48 6.78 -1.94; Ru 3.48 4.07 -1.94; Ru -1.40 5.43 -1.94; Ru 3.48 1.36 -1.94; Ru -1.40 2.72 -1.94; Ru -1.40 8.14 -1.94; Ru 8.35 0.00 -1.94; Ru 0.13 6.78 -0.28; Ru 0.13 4.07 -0.28; Ru 5.01 5.43 -0.28; Ru 0.13 1.36 -0.29; Ru 5.01 2.72 -0.28; Ru 5.01 8.14 -0.29; Ru 5.01 0.01 -0.28; Ru 2.35 8.14 0.00; Ru 2.35 5.43 0.00; Ru -2.53 6.78 0.00; Ru 2.35 2.72 0.00; Ru 7.22 4.07 0.00; Ru 2.35 0.01 0.00; Ru 7.22 1.36 0.00"}, "layers": [{"copies": 1, "per_nm²": 1.1, "each_further_copy_eV": {"rev-vdW-DF2": -1.22, "r²SCAN+rVV10": -1.32, "optB88-vdW": -1.22, "RPBE": -0.73, "range": "0.59 eV, 53% of their mean size (0.10 eV without RPBE)", "signs": "agree"}, "in_rev-vdW-DF2": {"copies_by_their_bonds": {"N to 1 Ru": 1}, "bonds_to_the_slab_Å": {"N–Ru": "2.19"}, "mean_bader_charge_e": 0.14, "work_function_eV": 4.2, "largest_move_of_a_slab_atom_Å": 0.09, "the_last_copy's_wavenumbers_cm-1": "51 79 102 345 576 581 1140 1577 1583 3324 3439 3445", "structure_Å": "N -2.38 6.78 2.27"}}, {"copies": 2, "per_nm²": 2.2, "each_further_copy_eV": {"rev-vdW-DF2": -1.05, "r²SCAN+rVV10": -1.15, "optB88-vdW": -1.05, "RPBE": -0.55, "range": "0.60 eV, 63% of their mean size (0.10 eV without RPBE)", "signs": "agree"}, "mean_of_all_copies_eV": {"rev-vdW-DF2": -1.14, "r²SCAN+rVV10": -1.24, "optB88-vdW": -1.13, "RPBE": -0.64}, "in_rev-vdW-DF2": {"copies_by_their_bonds": {"N to 1 Ru": 2}, "bonds_to_the_slab_Å": {"N–Ru": "2.20"}, "to_the_nearest_other_copy_Å": "5.42", "mean_bader_charge_e": 0.11, "work_function_eV": 3.43, "largest_move_of_a_slab_atom_Å": 0.08, "the_last_copy's_wavenumbers_cm-1": "67 81 109 342 561 572 1105 1571 1576 3316 3438 3443", "structure_Å": "N 7.34 4.07 2.26; N -2.41 9.49 2.26"}}, {"copies": 3, "per_nm²": 3.2, "each_further_copy_eV": {"rev-vdW-DF2": -0.89, "r²SCAN+rVV10": -0.98, "optB88-vdW": -0.89, "RPBE": -0.39, "range": "0.59 eV, 75% of their mean size (0.09 eV without RPBE)", "signs": "agree"}, "mean_of_all_copies_eV": {"rev-vdW-DF2": -1.06, "r²SCAN+rVV10": -1.15, "optB88-vdW": -1.05, "RPBE": -0.56}, "in_rev-vdW-DF2": {"copies_by_their_bonds": {"N to 1 Ru": 3}, "bonds_to_the_slab_Å": {"N–Ru": "2.20"}, "to_the_nearest_other_copy_Å": "5.09 to 5.50", "mean_bader_charge_e": 0.08, "work_function_eV": 2.91, "largest_move_of_a_slab_atom_Å": 0.08, "the_last_copy's_wavenumbers_cm-1": "65 77 102 337 552 556 1072 1562 1568 3298 3427 3435", "structure_Å": "N 7.40 1.45 2.25; N 2.51 5.42 2.25; N -2.34 9.41 2.25"}}, {"copies": 4, "per_nm²": 4.3, "each_further_copy_eV": {"rev-vdW-DF2": -0.66, "r²SCAN+rVV10": -0.74, "optB88-vdW": -0.66, "RPBE": -0.11, "range": "0.63 eV, 116% of their mean size (0.08 eV without RPBE)", "signs": "agree"}, "mean_of_all_copies_eV": {"rev-vdW-DF2": -0.96, "r²SCAN+rVV10": -1.05, "optB88-vdW": -0.95, "RPBE": -0.44}, "in_rev-vdW-DF2": {"copies_by_their_bonds": {"N to 1 Ru": 4}, "bonds_to_the_slab_Å": {"N–Ru": "2.20 to 2.22"}, "to_the_nearest_other_copy_Å": "3.25 to 4.86", "mean_bader_charge_e": 0.04, "work_function_eV": 2.6, "largest_move_of_a_slab_atom_Å": 0.08, "the_last_copy's_wavenumbers_cm-1": "58 88 103 334 548 552 1050 1555 1562 3284 3419 3427", "structure_Å": "N 7.65 3.80 2.23; N 2.49 8.19 2.25; N -2.56 7.01 2.26; N 2.57 2.66 2.25"}}, {"copies": 5, "per_nm²": 5.4, "each_further_copy_eV": {"rev-vdW-DF2": -0.41, "r²SCAN+rVV10": -0.49, "optB88-vdW": -0.41, "RPBE": 0.24, "range": "0.73 eV, 188% of their mean size (0.08 eV without RPBE)", "signs": "differ, but only by RPBE's"}, "mean_of_all_copies_eV": {"rev-vdW-DF2": -0.85, "r²SCAN+rVV10": -0.94, "optB88-vdW": -0.84, "RPBE": -0.31}, "in_rev-vdW-DF2": {"copies_by_their_bonds": {"N to 1 Ru": 5}, "bonds_to_the_slab_Å": {"N–Ru": "2.20 to 2.24"}, "to_the_nearest_other_copy_Å": "3.17 to 3.80", "mean_bader_charge_e": 0.01, "work_function_eV": 2.48, "largest_move_of_a_slab_atom_Å": 0.1, "the_last_copy's_wavenumbers_cm-1": "104 146 221 303 502 511 1027 1547 1573 3244 3366 3391", "structure_Å": "N -0.08 6.74 1.97; N 2.91 5.30 2.24; N 2.35 0.16 2.26; N 7.73 1.10 2.22; N 7.01 4.19 2.26"}}, {"copies": 6, "per_nm²": 6.5, "each_further_copy_eV": {"rev-vdW-DF2": -0.32, "r²SCAN+rVV10": -0.41, "optB88-vdW": -0.33, "RPBE": 0.33, "range": "0.74 eV, 213% of their mean size (0.09 eV without RPBE)", "signs": "differ, but only by RPBE's"}, "mean_of_all_copies_eV": {"rev-vdW-DF2": -0.76, "r²SCAN+rVV10": -0.85, "optB88-vdW": -0.76, "RPBE": -0.2}, "in_rev-vdW-DF2": {"copies_by_their_bonds": {"N to 1 Ru": 6}, "bonds_to_the_slab_Å": {"N–Ru": "2.20 to 2.28"}, "to_the_nearest_other_copy_Å": "3.05 to 3.16", "mean_bader_charge_e": -0.02, "work_function_eV": 2.42, "largest_move_of_a_slab_atom_Å": 0.1, "the_last_copy's_wavenumbers_cm-1": "123 154 217 258 465 517 1070 1525 1570 3185 3296 3336", "structure_Å": "N 2.85 2.45 2.23; N 2.28 5.55 2.26; N 6.88 1.18 2.26; N 7.95 4.04 2.19; N 4.73 8.14 1.96; N -2.02 7.20 2.25"}}, {"copies": 7, "per_nm²": 7.6, "each_further_copy_eV": {"rev-vdW-DF2": -0.09, "r²SCAN+rVV10": -0.23, "optB88-vdW": -0.09, "RPBE": 0.64, "range": "0.87 eV, 331% of their mean size (0.14 eV without RPBE)", "signs": "differ, but only by RPBE's"}, "mean_of_all_copies_eV": {"rev-vdW-DF2": -0.66, "r²SCAN+rVV10": -0.76, "optB88-vdW": -0.66, "RPBE": -0.08}, "in_rev-vdW-DF2": {"copies_by_their_bonds": {"N to 1 Ru": 7}, "bonds_to_the_slab_Å": {"N–Ru": "2.23 to 2.34"}, "to_the_nearest_other_copy_Å": "2.94 to 2.96", "mean_bader_charge_e": -0.03, "work_function_eV": 2.33, "largest_move_of_a_slab_atom_Å": 0.07, "the_last_copy's_wavenumbers_cm-1": "110 169 284 298 465 519 1025 1533 1578 3239 3384 3391", "structure_Å": "N 8.21 1.22 2.19; N -2.82 6.95 2.24; N 3.11 5.43 2.18; N 1.94 2.72 2.25; N -1.56 9.61 2.19; N 1.92 8.14 2.25; N 6.99 3.92 2.25"}}], "denser_layers": "With 8 copies PET-MAD's relaxations left no such layer: a copy rose out of contact with the slab (32 starts). DFT didn't try that count. So the last row is where the search ended, and a real layer may saturate before or after it.", "lower_structures": ["In rev-vdW-DF2, with 7 in the cell, a start in which a copy rose out of contact with the slab ended 0.40 eV a cell lower, so that layer is at best metastable."], "whether_the_methods_agree_on_further_copies": {"margin_eV": 0.05, "on_each_member's_sign": {"agree": 4, "disagree": 3}, "on_each_pair's_order": {"agree": 21, "disagree": 0}}, "at_equilibrium": {"about": "Which of these counts, or none, has the lowest free energy under 10 Pa of NH3 as an ideal gas. Every copy is given the last one's harmonic vibrations, or the nearest row's where that copy isn't bound as most are, with modes under 50 cm⁻¹ raised to that. The entropy of their arrangement is left out, so it's rough, and it says nothing of how fast the layer forms, or of whether it reacts instead.", "°C": [200, 300, 400], "copies": {"rev-vdW-DF2": [1, 0, 0], "r²SCAN+rVV10": [2, 1, 0], "optB88-vdW": [1, 0, 0], "RPBE": [0, 0, 0]}, "the_next_lowest_in_rev-vdW-DF2": ["2, at +0.07 eV a cell", "1, at +0.10 eV a cell", "1, at +0.30 eV a cell"]}, "run_times": ["a search for a fragment's layers with the learned potential PET-MAD (88 atoms): 1,667 s on 16 vCPUs (Intel Xeon).", "anneals by molecular dynamics, and relaxations with a learned potential, and not DFT, 7 runs (60 to 84 atoms): 81 to 140 s each on one shared H100.", "relaxations with a learned potential, and not DFT, 7 runs (60 to 84 atoms): 1 to 4 s each on one shared H100.", "rev-vdW-DF2 relaxation of a slab in our DFT code, 28 runs (56 to 84 atoms): 27 to 447 s each on 16 vCPUs (AMD EPYC, Intel Xeon).", "rev-vdW-DF2 single point on a slab in our DFT code, with a search for lower electronic states, 9 runs (56 to 84 atoms): 19 to 755 s each on 16 vCPUs (AMD EPYC, Intel Xeon).", "r²SCAN+rVV10 single point on a slab in our DFT code, with a search for lower electronic states, 8 runs (56 to 84 atoms): 95 to 402 s each on 16 vCPUs (AMD EPYC, Intel Xeon).", "optB88-vdW single point on a slab in our DFT code, with a search for lower electronic states, 8 runs (56 to 84 atoms): 34 to 144 s each on 16 vCPUs (AMD EPYC, Intel Xeon).", "RPBE single point on a slab in our DFT code, with a search for lower electronic states, 8 runs (56 to 84 atoms): 26 to 65 s each on 16 vCPUs (AMD EPYC, Intel Xeon).", "rev-vdW-DF2 force constants of an adsorbate by finite differences in our DFT code, 7 runs (60 to 84 atoms): 254 to 722 s each on 16 vCPUs (AMD EPYC, Intel Xeon)."]}